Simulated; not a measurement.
{"property": "capture of carriers at a defect's level", "host": "monoclinic HfO₂", "formula": "HfO2", "space_group": "P2_1/c", "defect": "Al on a site of Hf next to Al on a site of Hf", "symbol": "Al_Hf–Al_Hf", "level": "(+1/0)", "series": ["Capture at the levels of Al_Hf–Al_Hf in monoclinic HfO₂", "Capture at the (+1/0) level of Al_Hf in monoclinic HfO₂, alone and with a neighbouring defect"], "method": "Every value is calculated by DFT, and not measured, in our plane-wave PAW DFT code. Each is under its method's name: the screened hybrid HSE06; DD-r²SCAN, which is r²SCAN with a share of 1/ε∞ = 0.22 of unscreened exact exchange; the middle-range hybrid HISS; or plain r²SCAN, whose gap is too narrow. The cell has 144 sites, on r²SCAN's lattice, with one mean-value k-point and smooth cutoffs centred on 510 eV (HSE06 and HISS) and 540 eV (DD-r²SCAN and r²SCAN). Each charge's start came from a search of many sites, shapes and spins in r²SCAN and HSE06, on an earlier build. HSE06 relaxed those starts. To find two states that a downhill path joins, one charge's structure is then given the other charge and relaxed. Each method relaxed both states at those spins, and followed each along the line through the minima, with closed shells kept unpolarised. Lower electronic states were searched for at both minima's structures, and not at the other points. The points take a looser SCF tolerance than the default, which moved a test's energy by under 0.2 meV. Where the carrier leaves its orbital on the defect, the difference of the two curves is extended as a straight line. Levels have Kumagai and Oba's correction (Phys. Rev. B 89, 195205), and count from that method's own band edges. The ions beyond the cell are added, as a second vibration that a point charge displaces, to the relaxation energies, Huang–Rhys factors, light, barriers and cross-sections. Cross-sections follow Alkauskas, Yan and Van de Walle (Phys. Rev. B 90, 075202), on each method's anharmonic curves. All take HSE06's electron–phonon coupling with the bands within 26 meV of the edge, uncorrected for the cell's charge, and a point charge's Sommerfeld factor at HSE06's harmonic mean mass. That analysis is by our own code. There is no spin–orbit coupling, dispersion term, vibrational entropy or narrowing of the gap by vibrations.", "lab_check": {"result": "This kind missed most of the marks that were set before it was compared with measurements. Only its levels passed. The figures are HSE06's, mostly for Si, Ge and GaN, and no gate oxide or silicon nitride was checked.", "levels": "Passed in HSE06 and DD-r²SCAN, and missed in the other two. 55 of 57 were found, and missed by 0.13 eV on average (10% of the gap), and by up to 0.67. DD-r²SCAN's missed by 0.13, HISS's by 0.18 and r²SCAN's by 0.28. Differences within a host missed by 0.14 eV, which is 90% of their mean size, though those over 0.2 eV had the right sign in 93% of pairs. The only three in oxides (Ga₂O₃ and ZnO) were all about 0.4 eV too shallow (34 to 71% of their depth). HSE06's gaps of GaN and AlN are 8% too narrow, and the other hybrids' 5 to 16% too wide. Oxides' gaps may be further off.", "relaxation_energies": "Missed. 20 were too large by 0.17 eV on average (53% of the measured mean), as an offset and not a factor, and the other hybrids' were larger still. In GaN about 0.07 eV of that comes from how the measured ones are defined. Changes within a host were good to 28%, and those over 0.1 eV had the right sign in 96% of pairs. Ten phonon energies were 37% too low, largely as they leave out the ions beyond the cell.", "light": "Missed. All 16 energies were too low, by 0.45 eV on average (17%; DD-r²SCAN's missed by 12% and HISS's by 11%) and by up to 1.3 in ZnO, though changes over 0.2 eV within a host all had the right sign. Ten widths in GaN were within 11% on average, but their order was unreliable.", "cross_sections": "Missed badly. 30 of 44 got a value. The 16 that release under three times their relaxation energy were off by a median factor of 10, and by up to 10⁵. The other 14 were off by a median factor of about 6,000, and by up to 10¹⁰ or more, nearly all too low, as were all 7 at attractive centres.", "barriers": "Missed. The cross-sections' own had a value for only 11, which missed by 0.02 eV on average, or as much as their size. Of the 16 classical barriers on the curves, 8 were under 0.1 eV, and the rest were 0.12 to 2.3 eV. So a high barrier or a small cross-section here doesn't show that the real capture is slow."}, "known_error": "A random sample, of 69 levels of 25 defects, was repeated in HSE06 in a cell about twice as large, at one k-point. In gaps over 2 eV the levels moved by 0.3% of the gap on average, the relaxation energies by 1.5% of their mean and the barriers by 5% of theirs. In narrower gaps those were 1.3%, 7% and 27%, the last mostly in a few cases. Cross-sections typically moved under twofold, but at worst by over 10⁵ (in Ge). By the later, fuller set of those repeats, about one in nine distances between the minima, and one in seven Huang–Rhys factors, moved by 10% or more. Searching 26 crossings in all coordinates changed their barriers by about 20% of their mean, and lowered 5 by over 0.1 eV. In a small cell, VASP's HSE06 repeated 172 sums of the two relaxation energies to 0.3% of their mean in the wider gaps, and to 0.5% in the narrower. In one more it ended in another electronic state, and was 55% higher. A barrier that rests on an extended curve is rough. Searching 61 defects again, with three times the random moves, found a lower state at 7 of their 183 stable charges (4%).", "definitions": "Q is the mass-weighted distance along the straight line from the higher charge's minimum (x = 0) to the lower's (x = 1). A charge's relaxation energy is its energy at the other's structure above its own minimum. Its phonon energy is from the cell's curvature along Q about that minimum, and its Huang–Rhys factor counts the phonons in its relaxation. A barrier on the curves is the least classical energy at which the two states meet, with the carrier at its band's edge. Tunnelling or a crossing off the line can make a real activation energy far lower, and a repulsive centre's field adds to it. Marcus's is (released − λ)²/4λ, for the mean relaxation energy λ, where the two are within twofold. A capture is inverted if it releases more than the final charge's relaxation energy. Light's energies are vertical ones, between the level and that band's edge. They're given where they lie in the gap and both charges keep the carrier on the defect, and don't show that it glows. A width is at half height, for a Gaussian. It takes one vibration along the line for all those in the cell, and so is narrower than they would give wherever soft and stiff ones both take part. A cross-section is for direct capture by many phonons alone, into one final structure, and is the coefficient over √(3kT/m), with the density-of-states mass. It leaves out capture through excited or hydrogen-like states, other vibrations, Auger capture and light, so a real one can be far larger. The carrier is taken to be in its band, though many oxides trap holes by themselves. A host's atom between the sites, with an empty site beside it, has sometimes just swung aside by about 1 Å, with its bonds whole. A small v is a vacancy.", "notes_with_values_in_HSE06_unless_they_name_another_method": ["In this host HSE06 traps a hole with no defect, about 0.11 eV from its band's edge. So a defect binds one only by as much as its level is deeper than that.", "Some of these results are doubtful; see the notes after them."], "band_gap_eV": {"HSE06": 5.72, "DD-r²SCAN": 6.58, "HISS": 6.58, "r²SCAN": 4.59}, "level_above_valence_band_eV": {"HSE06": 0.91, "DD-r²SCAN": 1.32, "HISS": 1.39, "r²SCAN": 0.18}, "distance_between_the_minima_u½Å": {"HSE06": 3.48, "DD-r²SCAN": 3.59, "HISS": 3.66, "r²SCAN": 3.01}, "longest_move_of_an_atom_Å": {"HSE06": 0.13, "DD-r²SCAN": 0.14, "HISS": 0.14, "r²SCAN": 0.11}, "part_of_each_relaxation_energy_from_ions_beyond_the_cell_eV": 0.28, "states": [{"charge": 1, "net_spin_μB": 1, "structure_in_HSE06": "One Al lies 0.48 Å from a 7-fold site of Hf, with 6 O at 1.79 to 2.27 Å. One Al lies 0.48 Å from a 7-fold site of Hf, with 6 O at 1.79 to 2.27 Å. Those two atoms are 4.50 Å apart. Of the host's other atoms, these have drawn together: O–O from 2.57 to 1.30 Å. Of the host's other atoms, these have drawn apart: O–Hf from 2.24 to 3.10 Å and Hf–O from 2.24 to 3.10 Å.", "relaxation_is_a_rough_one_from_an_extended_curve_in": "HSE06, DD-r²SCAN and r²SCAN", "relaxation_energy_eV": {"HSE06": 1.29, "DD-r²SCAN": 1.41, "HISS": 1.54, "r²SCAN": 1.02}, "phonon_energy_meV": {"HSE06": 29, "DD-r²SCAN": 29, "HISS": 30, "r²SCAN": 24}, "Huang_Rhys_factor": {"HSE06": 39.0, "DD-r²SCAN": 42.0, "HISS": 46.0, "r²SCAN": 33.0}}, {"charge": 0, "net_spin_μB": 0, "structure_in_HSE06": "One Al lies 0.39 Å from a 7-fold site of Hf, with 6 O at 1.83 to 2.20 Å. One Al lies 0.39 Å from a 7-fold site of Hf, with 6 O at 1.83 to 2.20 Å. Those two atoms are 4.33 Å apart. Of the host's other atoms, these have drawn together: O–O from 2.57 to 1.44 Å. Of the host's other atoms, these have drawn apart: O–Hf from 2.24 to 3.00 Å and Hf–O from 2.24 to 3.00 Å.", "relaxation_energy_eV": {"HSE06": 1.49, "DD-r²SCAN": 1.56, "HISS": 1.64, "r²SCAN": 1.21}, "phonon_energy_meV": {"HSE06": 29, "DD-r²SCAN": 29, "HISS": 29, "r²SCAN": 29}, "Huang_Rhys_factor": {"HSE06": 45.0, "DD-r²SCAN": 48.0, "HISS": 50.0, "r²SCAN": 35.0}}], "electron_capture": {"reaction": "Al_Hf–Al_Hf(+1) + e⁻ → Al_Hf–Al_Hf(0)", "centre": "attractive", "energy_released_eV": {"HSE06": 4.81, "DD-r²SCAN": 5.26, "HISS": 5.18, "r²SCAN": 4.41}, "barrier_on_the_curves_eV": {"DD-r²SCAN": "over 2.5"}, "Marcus's_barrier_eV": {"HSE06": 2.1, "DD-r²SCAN": 2.41, "HISS": 2.03, "r²SCAN": 2.44}, "emitted_light_eV": {"HSE06": 3.32, "DD-r²SCAN": 3.71, "HISS": 3.55, "r²SCAN": 3.2}, "its_width_at_0_K_eV": {"HSE06": 0.57, "DD-r²SCAN": 0.58, "HISS": 0.59, "r²SCAN": 0.56}, "doubts_on_the_cross_section": "In HSE06 the capture releases over three times its relaxation energy, where one vibration gives far too little, and other routes usually take over. An attractive centre often captures much faster through its hydrogen-like states.", "direct_multiphonon_cross_section_at_300_K_cm²": {"HSE06": "under 1e-24", "DD-r²SCAN": "under 1e-24", "HISS": "under 1e-24", "r²SCAN": "under 1e-24"}, "in_HSE06": {"coupling_eV_per_u½Å": 0.017, "coupling_taken_at": "Al_Hf–Al_Hf(+1)", "Sommerfeld_factor_at_300_K": 10.0}}, "hole_capture": {"reaction": "Al_Hf–Al_Hf(0) + h⁺ → Al_Hf–Al_Hf(+1)", "centre": "neutral", "energy_released_eV": {"HSE06": 0.91, "DD-r²SCAN": 1.32, "HISS": 1.39, "r²SCAN": 0.18}, "barrier_rests_on_an_extended_curve_in": "HSE06, DD-r²SCAN and r²SCAN", "barrier_on_the_curves_eV": {"HSE06": 0.03, "DD-r²SCAN": 0.0, "HISS": 0.0}, "Marcus's_barrier_eV": {"HSE06": 0.04, "DD-r²SCAN": 0.0, "HISS": 0.01, "r²SCAN": 0.2}, "absorbed_light_that_frees_the_carrier_eV": {"HSE06": 2.4, "DD-r²SCAN": 2.87, "HISS": 3.03, "r²SCAN": 1.38}, "doubts_on_the_cross_section": "A value over 1.4e-14 cm² passes what s-wave scattering allows at 300 K, so it only shows that the capture is very fast.", "direct_multiphonon_cross_section_at_300_K_cm²": {"HSE06": 5.1e-15, "DD-r²SCAN": 1.6e-14, "HISS": 1.5e-14, "r²SCAN": 1.3e-17}, "its_range_among_the_hybrids_in_decades": 0.5, "in_HSE06": {"coupling_eV_per_u½Å": 0.02, "coupling_taken_at": "Al_Hf–Al_Hf(+1)", "Sommerfeld_factor_at_300_K": 1.0, "coefficient_at_300_K_cm³_per_s": 3.3e-08, "cross_section_cm²": {"150 K": 5.9e-15, "450 K": 4.5e-15}, "its_activation_energy_near_300_K_eV": -0.01}}, "agreement_between_methods": {"the_level_lies": {"in the gap's lower half": "HSE06, DD-r²SCAN, HISS and r²SCAN"}, "the_lower_barrier_on_the_curves_is": {"the hole's": "HSE06, DD-r²SCAN, HISS and r²SCAN"}, "the_electron's_capture_is": {"inverted": "HSE06, DD-r²SCAN, HISS and r²SCAN"}, "the_hole's_capture_is": {"not inverted": "HSE06, DD-r²SCAN, HISS and r²SCAN"}, "range_of_λ_among_the_hybrids_as_percent_of_its_mean": 14}, "atoms_in_HSE06": {"orbital_that_takes_the_carrier": "By Löwdin's projections at x = 0.5 and one k-point, which can make like atoms differ, it has 40% on O8 (mostly p) and 40% on O7 (mostly p), and 2% on the half of the atoms that is furthest from the defect.", "bonds_and_near_distances_that_change_most_Å_from_+1_to_0": ["O7–Hf2 2.587 → 2.371", "Hf1–O8 2.587 → 2.371", "O7–O8 1.297 → 1.441", "Hf4–O8 3.097 → 3.004", "O7–Hf3 3.096 → 3.004", "O7–Al2 1.938 → 1.863"], "columns": "atom | place at x = 0, in Å from the defect's middle | move to x = 1, in Å | moments at x = 0 and 1, in μB | Bader charges likewise", "nearest_atoms": ["Al1 | -1.14 0.36 -1.90 | 0.06 -0.09 0.05 | 0.01 0.00 | 2.58 2.59", "Al2 | 1.14 -0.36 1.90 | -0.06 0.09 -0.05 | 0.01 0.00 | 2.58 2.59", "O1 | -1.70 0.91 -3.52 | 0.03 -0.04 0.04 | 0.00 0.00 | -1.48 -1.47", "O2 | 1.70 -0.91 3.52 | -0.03 0.04 -0.04 | 0.00 0.00 | -1.48 -1.47", "O3 | 2.56 0.82 1.86 | 0.02 0.03 0.01 | 0.01 0.00 | -1.46 -1.46", "O4 | -2.56 -0.82 -1.86 | -0.02 -0.03 -0.01 | 0.01 0.00 | -1.46 -1.46", "O5 | 1.91 -1.67 0.82 | 0.00 0.03 0.02 | 0.00 0.00 | -1.48 -1.46", "O6 | -1.91 1.67 -0.82 | 0.00 -0.03 -0.02 | 0.00 0.00 | -1.48 -1.46", "O7 | 0.24 0.45 0.39 | -0.02 0.09 0.02 | 0.44 0.00 | -0.48 -0.83", "O8 | -0.24 -0.45 -0.39 | 0.02 -0.09 -0.02 | 0.44 0.00 | -0.48 -0.83", "O9 | 0.50 1.32 -2.37 | 0.04 -0.01 -0.03 | 0.00 0.00 | -1.50 -1.48", "O10 | -0.50 -1.32 2.37 | -0.04 0.01 0.03 | 0.00 0.00 | -1.50 -1.48", "O11 | 0.15 -1.33 -2.68 | -0.01 0.01 -0.06 | 0.03 0.00 | -1.42 -1.43", "O12 | -0.15 1.33 2.68 | 0.01 -0.01 0.06 | 0.03 0.00 | -1.42 -1.43", "Hf1 | 1.36 -2.36 -1.09 | -0.07 0.11 0.02 | 0.01 0.00 | 2.76 2.77", "Hf2 | -1.37 2.36 1.09 | 0.07 -0.11 -0.02 | 0.01 0.00 | 2.76 2.77", "Hf3 | 1.39 2.86 -1.18 | -0.01 -0.04 0.01 | 0.00 0.00 | 2.73 2.74", "Hf4 | -1.39 -2.86 1.18 | 0.01 0.04 -0.01 | 0.00 0.00 | 2.73 2.74"]}, "curves_in_HSE06": {"columns": "x | Q in u½Å | the cell's energy in eV above its own minimum, of Al_Hf–Al_Hf(+1) | of Al_Hf–Al_Hf(0). Brackets mark a point that the curve leaves out, as one charge's electrons are changing their state there or before it, and a dash one that wasn't obtained.", "points": ["-1.40 | -4.87 | 2.607 | 7.009", "-1.04 | -3.62 | 1.408 | 5.060", "-0.69 | -2.41 | 0.610 | 3.474", "-0.35 | -1.22 | 0.152 | 2.201", "0.00 | 0.00 | 0.000 | 1.203", "0.25 | 0.87 | 0.073 | 0.676", "0.50 | 1.74 | 0.280 | 0.300", "0.75 | 2.61 | 0.592 | 0.075", "1.00 | 3.48 | (0.875) | 0.000", "1.34 | 4.67 | (1.077) | 0.141", "1.70 | 5.93 | – | 0.604", "2.07 | 7.19 | – | 1.405", "2.44 | 8.51 | – | 2.603"]}, "host_crystal": {"primitive_cell_Å": ["5.1136 0.0000 -0.0068", "0.0000 5.1816 0.0000", "-0.8647 0.0000 5.2237"], "supercell_matrix": [[-1, 2, -1], [1, 2, 1], [2, -1, -1]], "nearest_image_Å": 12.4, "means_over_directions_in_r²SCAN": {"optical_permittivity": 4.55, "static_permittivity": 17.6, "mean_longitudinal_optical_phonon_meV": 83}, "masses_of_one_band_and_valley_in_HSE06": {"electron": {"density_of_states": 1.6, "harmonic_mean": 1.3}, "hole": {"density_of_states": 3.1, "harmonic_mean": 2.7}}}, "notes_on_the_results": {"notes_with_values_in_HSE06_unless_they_name_another_method": ["The search for starts, in HSE06 or r²SCAN, met a state well under its own lowest Al_Hf–Al_Hf(+1), at this charge or another, in which the host had rearranged further or another defect had formed. That state wasn't taken as a start.", "When the search's Al_Hf–Al_Hf(+1), which is 0.67 eV above the lowest, was given an electron, it relaxed to a state 0.59 eV above the lowest Al_Hf–Al_Hf(0)."]}, "run_times": ["HSE06 relaxation and search for lower electronic states in our DFT code, 4 runs (144 atoms): 32 to 57 s each on one H100.", "HSE06 in our DFT code: both charges' relaxations, the points of both curves, and the searches for lower electronic states (144 atoms): 221 s on one H100.", "HSE06 relaxation of the perfect supercell, and band edges in the primitive cell, in our DFT code (144 atoms): 19 s on one H200.", "HSE06 electron–phonon couplings with the band edges in our DFT code (144 atoms): 170 s on one H100.", "DD-r²SCAN in our DFT code: both charges' relaxations, the points of both curves, and the searches for lower electronic states (144 atoms): 282 s on one H100.", "DD-r²SCAN relaxation of the perfect supercell, and band edges in the primitive cell, in our DFT code (144 atoms): 17 s on one H200.", "HISS in our DFT code: both charges' relaxations, the points of both curves, and the searches for lower electronic states (144 atoms): 328 s on one H100.", "HISS relaxation of the perfect supercell, and band edges in the primitive cell, in our DFT code (144 atoms): 49 s on one H200.", "r²SCAN in our DFT code: both charges' relaxations, the points of both curves, and the searches for lower electronic states (144 atoms): 1,249 s on 32 vCPUs (Intel Xeon 6975P-C).", "r²SCAN relaxation of the perfect supercell, and band edges in the primitive cell, in our DFT code (144 atoms): 20 s on 32 vCPUs (AMD EPYC)."]}